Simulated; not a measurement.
{"film": "amorphous In–Ga oxide (In:Ga = 1:5)", "defect": "an oxygen vacancy", "method": "Plane-wave PAW DFT in VASP 6.6.1, with the potentials In_d, Ga_d_GW, Zn, O and H, at 450 eV, in a periodic amorphous cell of about 72 metal atoms, made self-consistent at the one k-point (¼, ¼, ¼). Each run begins with a rough one in PBEsol, which in a charged cell gives a BRMIX warning, as it starts from neutral atoms. Every run is a single point at a structure that r²SCAN relaxed in our DFT code, in a cell that a learned potential had quenched. A defect's structure is a minimum from a search about one site. It needn't be the lowest there, nor its charge the stable one. The cell has one defect for about 100 O, and a uniform background cancels any charge. Its O are matched to the perfect film's by the least movement, which also names any vacant site, and a distance from the defect is from the nearest of that site and its H. The O K edge is the absorption of X-rays by one O's 1s electron, in the dipole approximation, as the mean of three polarisations. The cell is made self-consistent, without spin, with a whole 1s electron or half of one taken from that O and from the cell, in the meta-GGA r²SCAN or LAK. With that density held, the empty levels are found at four special k-points. A line's energy is its level, plus the cost in total energy of the whole hole in the same functional, plus one constant for each method, which puts crystalline ZnO's highest peak at 537.6 eV, the median of seven published spectra, which span 1.1 eV. Lines are Gaussians, 1 eV wide at half height, and there are no vibrations or excitations of a second electron. Everything is for 528 to 548 eV. The edge is where the cross-section first reaches 0.25 Mb, the mean energy is weighted by it, and a peak is a maximum that stands out by 3% of the highest. An initial-state shift is the depth of r²SCAN's 1s level with no hole, less the mean in the perfect cell. For that, the levels of the half of the atoms that lie furthest from the defect are aligned with the perfect cell's. The O is the hydroxyl's, or at a vacancy the one within 4 Å whose level the vacancy changes most, up or down. It's compared with the O at the same site of the perfect film. A film's spectrum would be the mean over all its O. The initial-state shifts aren't corrected for the charged defect's periodic images or background. In, Ga and Zn count as bonded to O within 2.65, 2.35 and 2.5 Å, and to H within 2.45, 2.2 and 2.25, and H to O within 1.3.", "film's_making": "The film is modelled by 8 cubic, periodic and stoichiometric cells of 180 atoms, with no surface and no hydrogen of their own. A learned potential cooled each from a melt, at 10 K/ps from 1,900 to 700 K, at no pressure. r²SCAN relaxed the cells to zero pressure, though a cube keeps a shear stress of about 1 GPa, and aged them: it put a vacancy (neutral, and +2) or a proton at each O, or a hydride beside each metal atom, relaxed, undid that and relaxed again, and kept any form that was over 0.04 eV lower with no O–O or metal–metal bond. A wider search can still find lower ones. A sputtered or ALD film isn't made so, and its structure may differ.", "known_errors": "At three sites in r²SCAN with a whole hole, a 3×3×3 mesh in place of the four k-points changed the cross-section by 1% on average, and moved the edge and peaks by at most 0.1 eV, though a faint peak can come or go. No larger cell was tried, and no second code has repeated a spectrum.", "lab_check": "Six measured peaks of crystalline β-Ga₂O₃, In₂O₃ and Mg(OH)₂ were compared with our nearest ones. On the scale that we had fixed beforehand, from the highest peaks of ZnO and MgO, r²SCAN's with a whole hole were 1.0 eV off on average, or 30% of the peaks' spacing, which misses our bar of 15%. That matched different peaks of MgO, so after seeing the spectra we set the scale here on ZnO alone. On it the miss is 0.5 eV (15%) with a whole hole in either functional, which is no fresh test. Half a hole does as well on the oxides, but gives no separate first peak in the hydroxide. The heights weren't checked, and we found no measured spectrum of a film like these or of a defect.", "series": "O K edges: oxygen vacancies in amorphous In–Ga oxide (In:Ga = 1:5)", "cell": {"name": "cell 7, site 123", "atoms_with_no_defect": "In12 Ga60 O108", "side_Å": 12.94, "film's_density_g/cm³": 5.5}, "charge": "+2", "metals_about_the_vacant_site_in_the_perfect_film": "In2Ga2", "atoms_within_4_Å_of_the_defect_or_described_below,_by_their_numbers_in_this_cell,_xyz_in_Å": "the vacant site: 0.00 0.00 0.00; Ga 15: -0.35 1.04 1.25; O 138: -0.30 -0.77 1.51; O 110: 1.39 1.54 0.78; Ga 44: 1.91 0.75 -0.85; O 151: 0.51 0.92 -2.08; In 0: -1.83 -1.35 -1.05; O 88: -1.83 1.66 0.49; O 169: 2.43 -0.92 -0.15; O 103: -0.04 -1.99 -1.97; In 1: 1.79 -1.24 1.88; Ga 59: -1.23 1.88 -2.14; O 154: -2.36 0.45 -2.08; Ga 36: -2.00 -1.65 1.91; O 108: -1.63 -2.93 0.51; O 97: -3.22 -0.91 0.65; O 111: -0.66 3.22 -1.04; O 119: -0.14 1.92 2.92; In 7: 0.84 -0.76 -3.41; O 162: 1.43 -3.19 0.83; Ga 64: 1.73 1.93 2.65; O 124: -2.47 0.15 2.90; Ga 24: -3.32 1.14 1.57; Ga 49: 2.72 -2.73 -0.51; O 82: 2.05 0.28 3.33; Ga 28: -0.18 -3.94 0.14", "about_this_form": ["The film doesn't go back once this defect is undone, so its changes include a lasting rearrangement."], "O": "atom 110", "is": "the most changed O within 4 Å", "neighbours_(and_how_many_O_each_metal_has)": "Ga at 1.88 Å (4 O), Ga at 1.88 Å (4 O), Ga at 1.94 Å (4 O)", "from_the_defect_Å": 2.22, "in_the_perfect_film": "Ga at 1.87 Å (4 O), Ga at 1.94 Å (5 O), Ga at 1.96 Å (5 O)", "moved_from_there_Å": 0.57, "initial-state_shift_in_r²SCAN_eV": 1.0, "of_which_the_change_from_the_perfect_film_eV": 0.94, "absorption_in_the_perfect_film": {"cross-section_in_Mb_at_every_0.5_eV_from_528_eV": {"r²SCAN, whole hole": "0.00 0.00 0.00 0.00 0.00 0.00 0.01 0.04 0.10 0.23 0.52 0.82 0.95 1.05 1.18 1.05 0.86 0.82 0.81 0.81 0.75 0.69 0.63 0.60 0.64 0.71 0.67 0.51 0.42 0.42 0.46 0.45 0.41 0.39 0.35 0.32 0.31 0.30 0.31 0.32 0.32", "r²SCAN, half a hole": "0.00 0.00 0.00 0.00 0.00 0.01 0.02 0.06 0.12 0.23 0.41 0.57 0.68 0.86 1.11 1.14 1.01 0.93 0.97 1.00 1.00 0.95 0.82 0.75 0.82 0.90 0.83 0.70 0.61 0.62 0.60 0.56 0.53 0.48 0.41 0.39 0.39 0.38 0.39 0.39 0.36", "LAK, whole hole": "0.00 0.00 0.00 0.00 0.00 0.00 0.01 0.04 0.10 0.25 0.57 0.83 0.92 1.03 1.12 0.98 0.86 0.83 0.80 0.79 0.71 0.67 0.60 0.55 0.58 0.66 0.64 0.51 0.42 0.42 0.46 0.44 0.40 0.38 0.34 0.31 0.31 0.30 0.30 0.30 0.30"}, "peaks_in_eV_(and_Mb)": {"r²SCAN, whole hole": "535.0 (1.18), 540.6 (0.72), 543.1 (0.46)", "r²SCAN, half a hole": "535.3 (1.17), 537.9 (1.00), 540.5 (0.90)", "LAK, whole hole": "534.9 (1.12), 540.7 (0.67), 543.1 (0.46)"}, "edge_eV": {"r²SCAN, whole hole": 532.55, "r²SCAN, half a hole": 532.55, "LAK, whole hole": 532.5}, "mean_energy_eV": {"r²SCAN, whole hole": 538.69, "r²SCAN, half a hole": 539.2, "LAK, whole hole": 538.66}}, "absorption_with_the_defect": {"cross-section_in_Mb_at_every_0.5_eV_from_528_eV": {"r²SCAN, whole hole": "0.00 0.00 0.00 0.00 0.00 0.00 0.00 0.01 0.03 0.08 0.18 0.46 0.92 1.37 1.63 1.35 0.95 0.80 0.81 0.84 0.81 0.76 0.77 0.74 0.61 0.49 0.42 0.37 0.32 0.28 0.29 0.35 0.40 0.39 0.39 0.40 0.38 0.32 0.29 0.29 0.32", "r²SCAN, half a hole": "0.00 0.00 0.00 0.00 0.00 0.00 0.00 0.01 0.04 0.10 0.19 0.33 0.52 0.83 1.34 1.52 1.24 1.03 0.98 1.03 1.02 1.03 1.10 1.05 0.86 0.70 0.61 0.51 0.40 0.36 0.40 0.46 0.47 0.47 0.50 0.48 0.42 0.36 0.35 0.35 0.37", "LAK, whole hole": "0.00 0.00 0.00 0.00 0.00 0.00 0.00 0.01 0.03 0.07 0.19 0.54 1.01 1.40 1.60 1.30 0.89 0.75 0.77 0.78 0.72 0.67 0.72 0.73 0.60 0.48 0.41 0.37 0.33 0.27 0.29 0.35 0.39 0.37 0.37 0.39 0.38 0.32 0.29 0.29 0.32"}, "peaks_in_eV_(and_Mb)": {"r²SCAN, whole hole": "535.0 (1.63), 544.1 (0.41)", "r²SCAN, half a hole": "535.4 (1.53), 539.1 (1.11), 545.1 (0.50)", "LAK, whole hole": "534.9 (1.60), 539.2 (0.74), 545.6 (0.39)"}, "edge_eV": {"r²SCAN, whole hole": 533.18, "r²SCAN, half a hole": 533.24, "LAK, whole hole": 533.11}, "mean_energy_eV": {"r²SCAN, whole hole": 538.65, "r²SCAN, half a hole": 539.14, "LAK, whole hole": 538.6}}, "change_from_the_perfect_film_eV": {"edge": {"r²SCAN, whole hole": 0.63, "r²SCAN, half a hole": 0.69, "LAK, whole hole": 0.61}, "mean energy": {"r²SCAN, whole hole": -0.04, "r²SCAN, half a hole": -0.06, "LAK, whole hole": -0.05}}, "run_times": ["r²SCAN ground state, with core levels and field gradients, in VASP, 2 runs (179 to 180 atoms): 568 to 609 s each on 16 vCPUs (Intel Xeon).", "r²SCAN single point with a core hole, and its absorption at that density, in VASP, 2 runs (179 to 180 atoms): 2,336 to 2,597 s each on 16 vCPUs (Intel Xeon).", "r²SCAN single point with half a core hole, and its absorption at that density, in VASP, 2 runs (179 to 180 atoms): 3,160 to 3,410 s each on 16 vCPUs (AMD EPYC).", "LAK single point with a core hole, and its absorption at that density, in VASP, 2 runs (179 to 180 atoms): 2,532 to 4,123 s each on 16 vCPUs (AMD EPYC).", "LAK ground state, with core levels and field gradients, in VASP, 2 runs (179 to 180 atoms): 754 to 756 s each on 16 vCPUs (Intel Xeon)."]}